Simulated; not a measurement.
{"material": "amorphous Zr₆₇W₃₃", "nominal_atomic_percent": {"W": 33.0, "Zr": 67.0}, "how_its_cells_were_made": "The learned potential PET-MAD-S 1.6 cooled 6 melts of about 100 atoms (starting temperature 2200 to 2500 K) at 17 to 52 K/ps, with its pressure corrected to DFT's, to 45% of their starting temperature, and then to 300 K in a few ps. VASP, in r²SCAN at one k-point, without spin, then relaxed each glass's atoms and volume at 0 K. So fast a quench leaves more disorder than a real glass has, and the composition may really crystallise or unmix.", "cell": "Number 2 of 6. One cell's values scatter about the glass's.", "atoms_in_the_cell": {"W": 33, "Zr": 67}, "structure": {"method": "A learned potential's quench, relaxed in r²SCAN by VASP.", "cubic_cell_side_angstrom": 12.763, "positions_angstrom": {"W": [[4.54, 12.74, 3.11], [1.01, 2.58, 6.83], [10.2, 9.3, 9.51], [1.71, 3.05, 9.56], [2.77, 1.82, 2.62], [6.46, 5.73, 3.36], [7.06, 0.81, 3.46], [10.54, 5.65, 5.46], [11.72, 8.79, 1.44], [5.97, 3.49, 10.79], [8.77, 0.17, 1.37], [10.32, 7.57, 7.4], [10.03, 7.69, 12.56], [10.51, 12.05, 5.49], [10.68, 3.82, 3.52], [12.26, 1.71, 9.11], [11.4, 10.03, 7.19], [9.21, 5.26, 7.78], [8.27, 2.99, 2.16], [0.68, 9.12, 3.28], [8.58, 11.42, 3.87], [4.51, 7.13, 2.4], [0.12, 4.49, 5.13], [2.52, 3.29, 4.81], [10.78, 2.03, 1.53], [0.1, 10.85, 5.06], [5.49, 8.46, 10.39], [5.24, 12.58, 7.93], [12.03, 6.1, 0.29], [9.71, 1.25, 3.9], [8.27, 12.08, 11.69], [3.74, 4.5, 9.96], [3.12, 7.72, 7.0]], "Zr": [[0.15, 8.48, 11.46], [6.42, 11.21, 1.46], [6.51, 4.57, 0.72], [0.19, 7.68, 5.89], [7.62, 10.99, 8.98], [1.27, 0.67, 11.19], [10.77, 10.6, 12.08], [3.49, 12.45, 0.44], [11.31, 11.68, 2.51], [5.78, 11.33, 5.19], [0.47, 1.0, 1.04], [1.72, 11.84, 2.93], [7.15, 8.81, 3.62], [3.91, 9.14, 12.52], [2.17, 5.28, 7.35], [8.09, 0.53, 6.4], [2.79, 10.69, 10.38], [5.53, 1.64, 5.76], [7.75, 7.88, 8.65], [2.35, 6.54, 4.28], [2.82, 9.71, 5.07], [5.27, 7.94, 5.4], [5.32, 6.26, 8.41], [0.56, 3.93, 2.0], [6.7, 7.66, 0.87], [1.24, 5.59, 11.01], [2.94, 7.72, 9.85], [12.68, 12.75, 6.97], [4.88, 4.99, 5.55], [6.92, 3.64, 7.97], [4.23, 1.43, 10.43], [12.69, 1.5, 4.12], [3.92, 2.8, 7.67], [12.16, 3.34, 11.55], [8.4, 10.0, 6.45], [10.71, 2.55, 6.45], [0.96, 10.66, 0.32], [5.42, 2.95, 3.21], [12.07, 6.5, 3.15], [10.45, 8.98, 4.4], [1.7, 7.32, 1.13], [4.48, 6.18, 12.05], [9.7, 3.18, 9.46], [7.6, 5.72, 10.77], [12.09, 4.77, 8.14], [2.4, 0.27, 8.48], [9.03, 9.76, 1.58], [3.96, 9.77, 2.55], [2.98, 3.13, 12.52], [5.61, 11.45, 11.03], [7.88, 6.7, 5.76], [0.06, 7.79, 8.72], [8.43, 2.38, 12.05], [5.98, 1.43, 0.5], [1.63, 10.18, 7.59], [3.57, 4.73, 2.27], [9.83, 4.7, 0.4], [10.65, 6.34, 10.31], [8.09, 3.65, 4.96], [10.82, 0.67, 11.67], [2.76, 0.32, 5.5], [7.25, 1.1, 9.53], [7.9, 9.23, 11.48], [4.92, 9.75, 7.97], [12.61, 11.19, 9.73], [9.06, 6.38, 2.74], [10.1, 12.52, 8.65]]}}, "density": {"method": "The volume that VASP's r²SCAN gave after the learned potential's quench.", "known_error": "Against 31 measured amorphous metals it was 3% high on average, and its root-mean-square error in a change was 9%.", "g_per_cm3": 9.73}, "resistivity": {"method": "Calculated by the Kubo–Greenwood formula, in r²SCAN without spin, by our plane-wave PAW DFT code, at 500 eV on a shifted 3×3×3 mesh. The formula's delta function is broadened to a half-width of 0.1 eV at 1/e of its height. The conductivity is averaged over the axes. The structure is VASP's relaxed one, with no thermal motion, so the temperature enters only by the Fermi function. Spin–orbit coupling, localisation beyond the cell, and a real sample's impurities, voids and surfaces are left out.", "known_error": "It narrowly missed our bar on 93 measured amorphous metals with under 40% of Mn, Fe and Co. It was about 10% low on average, and the root-mean-square error of the logarithm was 26% (32% among films), against 53% for one constant. By a split made afterwards, the 71 that are based on transition metals give 21% against 28%, with 83% of clearly different pairs in the right order, where our bar is 85%. All ten that measure over 300 µΩ cm came out at 0.4 to 0.7 of that. Only one of the 93 held nitrogen, and none was a boride or phosphide of an early transition metal.", "at_300_k_microohm_cm": 134.0, "at_other_broadenings_microohm_cm": {"0.05 eV": 136.0, "0.2 eV": 135.0, "0.4 eV": 135.0}, "notes_on_the_results": {"cautions": ["Among the checked alloys that were calculated at 100 to 200 µΩ cm, one constant did as well as this method (22%), so a small difference from another such alloy may not be real."]}}, "density_of_states": {"method": "Our sums over the same levels, in r²SCAN without spin, by our plane-wave PAW DFT code, each broadened by exp(−x²/s²) with s = 0.15 eV, and counting both spins.", "known_error": "It wasn't checked against measurements. A measured Sommerfeld coefficient is larger than the bare one, by the electrons' coupling to vibrations and spins.", "at_the_fermi_level_per_ev_and_atom": 1.0}, "run_times": ["r²SCAN ground state and Kubo–Greenwood sums in our DFT code (100 atoms): 418 s on 16 vCPUs (AMD EPYC)."]}